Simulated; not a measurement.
{"material": "amorphous SiO₂/largely crystalline HfO₂ with an oxide layer of 50% Sn and 50% Sr", "family": "dipole layers between amorphous silica and largely crystalline hafnia", "design": {"dopant": "Sr", "codopant": "Sn", "share": 50}, "added_cations_1e14_per_cm2": {"Sn": 3.63, "Sr": 3.63}, "method": "Learned potentials made this structure. NEP89 quenched the two films, and PET-MAD relaxed them, and then, with every mass set to 25 u, melted the middle of the stack at 5000 K, held it at 3200 K for 4.5 ps, cooled it to 1400 K in 9 ps and then to 100 K, and relaxed it. r²SCAN at 500 eV (PAW, Γ point, dipole correction) then relaxed it for up to 12 steps, towards 0.12 eV/Å. Atoms tagged 0 stayed where the potentials put them, and those tagged 2 moved as one body. The undoped stacks' and crystalline oxides' values were calculated beforehand in the DFT code, with the same PAW files. A threshold shift is the vacuum step of a blank, which is the same stack with a layer of HfO₂, less this stack's.", "check_against_measurements": "This method missed its check: for six elements, differences between mean shifts were 0.32 V off, where 0.25 was allowed and predicting no change gives 0.44. That supports a large change's direction, and not its size. The other quantities are unchecked. No measured shift was compared for Sn. Measured with Sr alone, in other stacks: the most negative of five caps of unknown dose (Kirsch et al., Applied Physics Letters, 2008), whose shifts were 0.25 to 0.6 V in size (Sivasubramani et al., VLSI Symposium 2007).", "limits": "There is no silicon channel, gate metal or fixed charge, and the layer was put at the interface by hand. The potentials have no explicit long-range electrostatics. PET-MAD's energies favour large dipoles more than r²SCAN's do, so it probably exaggerates differences between layers. The slab's free faces can set its gap. The melt's height is fixed by an assumed volume for each oxide, which the added thickness mostly repeats.", "note": "This is one small glass. Its step scatters from glass to glass by 0.6 to 1.2 V, depending on the layer, so only the mean of many is a prediction. A state's shares are as the DFT code divides it among the atoms, and another division would give other shares.", "zero_of_the_shifts": "The blank only adds HfO₂ to HfO₂, which should shift nothing, yet its vacuum step lies 0.26 ± 0.05 V from that of the stack with no layer, for an unknown cause. So the zero of these shifts is unsure by about that much, and those from the blank were mostly more negative than the measured ones.", "threshold_shift_of_all_cells_V": {"mean": -0.624, "standard_error": 0.077, "cells": 123, "mean_from_the_stack_with_no_layer": -0.378}, "r2SCAN": {"vacuum_step_hafnia_less_silica_eV": -0.736, "slab_gap_eV": 3.528, "highest_filled_state_shares": {"O": 0.95, "Si": 0.0, "Hf": 0.04, "Sn": 0.0, "Sr": 0.0}, "lowest_empty_state_shares": {"O": 0.62, "Si": 0.02, "Hf": 0.06, "Sn": 0.26, "Sr": 0.05}, "threshold_shift_V": -0.63, "largest_force_left_eV_per_angstrom": 0.105, "dopants": {"Sn": {"effective_coordination_number": 4.89, "oxygen_bond_angstrom": 2.018, "share_of_its_oxygens_on_Si": 0.19, "share_of_its_oxygens_on_Hf": 0.69}, "Sr": {"effective_coordination_number": 5.07, "oxygen_bond_angstrom": 2.539, "share_of_its_oxygens_on_Si": 0.33, "share_of_its_oxygens_on_Hf": 0.56}}, "Si_O_Si_bridges": 45, "oxygens_on_one_Si": 6, "O_O_bonds": 0}, "structure_from_the_learned_potentials": {"cell_angstrom": [10.5, 10.5, 29.0], "elements": "O O O O O Si Si O Si Si Si Si O O O O O O Si O O O Si O Si Si O Si Si O O O O O O Si O O O O Si O O O O Si Si Si O O O Si Si Si O O O O O O O Si O O O Si O O Si Si O O Hf O O O Hf Hf O O O O Hf O O Hf O O Hf O Hf O O O Hf O O O O O Hf Hf O O O O O O O Hf O O O O O O O Hf Hf Hf Hf O O O O O Hf O O Hf Hf O O Hf Hf O O Hf Hf O Hf Hf O O O O O O O O O Sn Sr Sr O O Sr Sn O Sn O Sn Sr O", "tags": "00011101110100101100001110110011101000110001010010101100001001111000111112211211212111211122221112222112222221121112112221112222221211211211122111111111111111111111", "positions_angstrom": [[0.65, 7.372, 8.549], [7.923, 1.244, 8.778], [8.606, 9.774, 5.765], [2.384, 2.582, 12.85], [3.217, 9.768, 10.043], [8.095, 6.556, 9.823], [7.054, 9.508, 6.207], [7.034, 6.476, 10.995], [8.394, 2.778, 9.152], [6.87, 6.203, 12.614], [3.577, 5.791, 7.14], [4.126, 7.386, 12.109], [9.646, 9.429, 8.072], [1.666, 3.479, 5.213], [8.919, 7.958, 10.082], [0.365, 2.667, 7.311], [1.22, 4.909, 10.449], [0.486, 7.014, 12.537], [6.63, 6.561, 6.943], [2.725, 1.775, 6.834], [2.504, 6.864, 6.541], [7.392, 6.573, 8.387], [2.652, 0.994, 12.768], [1.567, 0.595, 11.591], [8.109, 3.428, 12.138], [6.426, 0.661, 8.515], [5.646, 0.315, 9.913], [10.229, 4.342, 10.519], [10.016, 9.482, 6.504], [9.395, 3.806, 5.44], [9.942, 2.982, 9.639], [9.23, 5.43, 9.848], [4.929, 8.744, 11.641], [0.58, 0.2, 6.321], [8.048, 2.168, 13.164], [1.262, 1.297, 7.324], [8.175, 3.65, 7.753], [7.003, 2.709, 5.514], [7.592, 3.127, 10.577], [3.327, 6.724, 10.834], [0.353, 3.848, 6.164], [1.536, 0.612, 8.753], [5.041, 6.431, 7.231], [4.138, 0.69, 12.091], [3.737, 4.37, 6.394], [1.704, 6.558, 13.408], [5.783, 1.675, 5.823], [3.136, 2.977, 5.829], [9.664, 3.973, 12.002], [4.432, 2.27, 5.096], [2.491, 0.243, 14.165], [7.929, 3.869, 6.166], [2.775, 5.328, 10.191], [1.728, 10.368, 10.166], [6.676, 9.743, 7.78], [6.801, 7.912, 6.038], [5.627, 1.62, 7.457], [6.175, 0.134, 5.381], [2.986, 7.634, 13.265], [0.434, 5.36, 6.781], [0.163, 8.031, 6.088], [10.194, 8.473, 9.229], [0.535, 9.274, 10.335], [7.249, 4.622, 12.804], [1.088, 6.39, 14.956], [0.928, 6.899, 6.994], [2.892, 5.455, 8.571], [7.207, 5.324, 6.056], [4.541, 10.147, 10.906], [3.314, 3.874, 12.596], [3.594, 4.156, 10.994], [2.452, 5.119, 13.173], [10.222, 2.845, 18.17], [1.547, 0.246, 21.891], [10.291, 8.351, 23.901], [9.173, 10.296, 14.716], [5.358, 6.528, 16.684], [3.294, 1.662, 22.375], [9.9, 2.198, 16.132], [10.307, 9.482, 20.001], [6.796, 0.292, 23.846], [8.485, 1.695, 18.334], [10.292, 6.911, 22.378], [3.515, 7.479, 16.52], [3.373, 4.35, 19.35], [8.6, 5.414, 19.693], [5.043, 8.025, 22.088], [6.911, 6.57, 20.317], [1.528, 0.192, 19.731], [5.05, 2.135, 18.467], [5.044, 9.498, 23.476], [8.554, 5.497, 21.892], [3.293, 0.293, 23.848], [8.54, 8.023, 22.09], [3.192, 2.908, 17.885], [1.569, 1.628, 18.05], [3.942, 2.242, 16.079], [6.79, 8.351, 23.904], [5.043, 2.777, 22.084], [6.795, 5.542, 23.847], [5.044, 4.248, 23.475], [1.576, 5.357, 19.772], [1.544, 9.362, 18.113], [10.296, 5.542, 23.851], [3.294, 5.543, 23.849], [3.294, 8.353, 23.902], [8.555, 0.245, 21.892], [1.546, 5.495, 21.892], [10.296, 0.291, 23.849], [10.194, 8.08, 18.505], [1.522, 6.79, 18.223], [8.544, 2.774, 22.089], [3.187, 6.746, 20.265], [10.357, 6.708, 20.227], [10.334, 1.516, 20.095], [1.543, 8.024, 22.091], [10.417, 4.17, 19.778], [3.292, 8.212, 18.67], [3.292, 6.913, 22.377], [6.791, 6.912, 22.378], [1.544, 9.498, 23.477], [5.03, 7.122, 18.607], [6.919, 4.024, 19.977], [6.911, 2.92, 16.004], [5.048, 0.25, 21.891], [10.296, 3.101, 23.899], [8.544, 9.497, 23.477], [6.792, 3.102, 23.9], [1.546, 2.774, 22.087], [1.546, 4.247, 23.476], [8.663, 0.279, 19.768], [3.296, 3.102, 23.901], [3.213, 9.533, 20.172], [5.267, 5.487, 19.767], [6.793, 1.664, 22.376], [6.751, 7.853, 16.201], [8.457, 9.447, 18.275], [8.547, 4.247, 23.476], [4.808, 0.445, 19.698], [6.757, 0.961, 20.194], [6.907, 3.033, 18.24], [10.295, 1.661, 22.375], [5.045, 5.498, 21.89], [3.169, 1.567, 20.167], [9.91, 8.314, 16.41], [6.896, 0.284, 15.853], [4.687, 3.581, 13.38], [3.769, 4.773, 16.457], [5.902, 4.864, 17.859], [1.384, 4.223, 17.555], [4.544, 9.808, 18.062], [2.135, 5.888, 16.507], [4.537, 10.289, 15.68], [0.852, 0.094, 15.929], [5.26, 6.448, 12.773], [8.805, 6.683, 18.179], [8.592, 5.937, 15.721], [5.154, 3.665, 15.271], [6.127, 5.396, 15.23], [8.131, 9.261, 16.268], [8.665, 4.173, 17.907], [8.26, 1.633, 15.094], [9.452, 8.702, 12.613], [7.858, 7.116, 13.477]]}, "structure_after_r2SCAN": {"cell_angstrom": [10.5, 10.5, 29.0], "elements": "O O O O O Si Si O Si Si Si Si O O O O O O Si O O O Si O Si Si O Si Si O O O O O O Si O O O O Si O O O O Si Si Si O O O Si Si Si O O O O O O O Si O O O Si O O Si Si O O Hf O O O Hf Hf O O O O Hf O O Hf O O Hf O Hf O O O Hf O O O O O Hf Hf O O O O O O O Hf O O O O O O O Hf Hf Hf Hf O O O O O Hf O O Hf Hf O O Hf Hf O O Hf Hf O Hf Hf O O O O O O O O O Sn Sr Sr O O Sr Sn O Sn O Sn Sr O", "tags": "00011101110100101100001110110011101000110001010010101100001001111000111112211211212111211122221112222112222221121112112221112222221211211211122111111111111111111111", "positions_angstrom": [[0.65, 7.372, 8.549], [7.923, 1.244, 8.778], [8.606, 9.774, 5.765], [2.394, 2.693, 12.75], [3.209, 9.792, 10.031], [8.105, 6.564, 9.814], [7.054, 9.508, 6.207], [7.01, 6.464, 10.942], [8.389, 2.786, 9.139], [6.867, 6.288, 12.582], [3.577, 5.791, 7.14], [4.128, 7.46, 12.012], [9.646, 9.429, 8.072], [1.666, 3.479, 5.213], [8.918, 7.969, 10.074], [0.365, 2.667, 7.311], [1.235, 4.896, 10.426], [0.49, 7.049, 12.292], [6.63, 6.561, 6.943], [2.725, 1.775, 6.834], [2.504, 6.864, 6.541], [7.392, 6.573, 8.387], [2.665, 1.112, 12.676], [1.556, 0.665, 11.548], [8.075, 3.519, 12.06], [6.426, 0.661, 8.515], [5.65, 0.358, 9.899], [10.234, 4.364, 10.482], [10.016, 9.482, 6.504], [9.395, 3.806, 5.44], [9.934, 2.982, 9.633], [9.256, 5.453, 9.787], [4.957, 8.809, 11.577], [0.58, 0.2, 6.321], [7.975, 2.242, 13.039], [1.262, 1.297, 7.324], [8.175, 3.65, 7.753], [7.003, 2.709, 5.514], [7.558, 3.21, 10.508], [3.336, 6.779, 10.748], [0.353, 3.848, 6.164], [1.536, 0.612, 8.753], [5.041, 6.431, 7.231], [4.141, 0.779, 12.009], [3.737, 4.37, 6.394], [1.687, 6.664, 13.222], [5.783, 1.675, 5.823], [3.136, 2.977, 5.829], [9.644, 4.026, 11.956], [4.432, 2.27, 5.096], [2.543, 0.382, 14.074], [7.929, 3.869, 6.166], [2.774, 5.36, 10.17], [1.719, 10.381, 10.16], [6.676, 9.743, 7.78], [6.801, 7.912, 6.038], [5.627, 1.62, 7.457], [6.175, 0.134, 5.381], [2.953, 7.752, 13.11], [0.434, 5.36, 6.781], [0.163, 8.031, 6.088], [10.198, 8.473, 9.232], [0.532, 9.292, 10.332], [7.261, 4.711, 12.771], [1.054, 6.589, 14.758], [0.928, 6.899, 6.994], [2.892, 5.455, 8.571], [7.207, 5.324, 6.056], [4.535, 10.2, 10.866], [3.345, 3.972, 12.525], [3.638, 4.211, 10.929], [2.488, 5.232, 13.083], [10.326, 3.28, 17.905], [1.648, 0.764, 21.592], [10.392, 8.869, 23.603], [9.24, 10.602, 14.548], [5.425, 6.87, 16.398], [3.395, 2.18, 22.076], [9.983, 2.627, 15.855], [10.422, 9.951, 19.74], [6.897, 0.81, 23.547], [8.618, 2.073, 18.014], [10.393, 7.429, 22.079], [3.583, 7.853, 16.219], [3.46, 4.82, 19.083], [8.691, 5.861, 19.422], [5.144, 8.543, 21.789], [7.005, 7.06, 20.006], [1.624, 0.639, 19.458], [5.138, 2.577, 18.212], [5.145, 10.017, 23.178], [8.656, 6.015, 21.593], [3.395, 0.811, 23.549], [8.642, 8.541, 21.791], [3.256, 3.299, 17.673], [1.629, 2.025, 17.782], [3.986, 2.58, 15.898], [6.891, 8.869, 23.605], [5.144, 3.295, 21.786], [6.896, 6.06, 23.548], [5.145, 4.766, 23.176], [1.68, 5.809, 19.517], [1.65, 9.767, 17.866], [10.398, 6.06, 23.553], [3.395, 6.062, 23.55], [3.396, 8.871, 23.603], [8.656, 0.763, 21.593], [1.647, 6.014, 21.594], [10.397, 0.809, 23.55], [10.314, 8.503, 18.266], [1.619, 7.196, 17.949], [8.645, 3.292, 21.79], [3.262, 7.243, 19.982], [10.455, 7.187, 19.949], [10.423, 1.988, 19.812], [1.644, 8.542, 21.792], [10.52, 4.641, 19.5], [3.4, 8.653, 18.407], [3.393, 7.431, 22.078], [6.892, 7.43, 22.079], [1.645, 10.016, 23.178], [5.098, 7.512, 18.291], [7.012, 4.483, 19.745], [6.994, 3.241, 15.85], [5.15, 0.768, 21.592], [10.397, 3.619, 23.6], [8.645, 10.015, 23.178], [6.893, 3.621, 23.602], [1.648, 3.292, 21.789], [1.647, 4.765, 23.178], [8.772, 0.717, 19.489], [3.397, 3.62, 23.602], [3.322, 10.004, 19.898], [5.39, 5.919, 19.486], [6.894, 2.182, 22.077], [6.839, 8.167, 15.925], [8.554, 9.819, 18.058], [8.648, 4.766, 23.177], [4.915, 0.902, 19.416], [6.871, 1.506, 19.861], [7.016, 3.39, 18.058], [10.396, 2.179, 22.076], [5.146, 6.016, 21.592], [3.261, 2.05, 19.835], [10.048, 8.695, 16.182], [6.984, 0.588, 15.725], [4.73, 3.673, 13.266], [3.855, 5.147, 16.214], [6.015, 5.245, 17.596], [1.472, 4.61, 17.274], [4.678, 10.22, 17.812], [2.222, 6.269, 16.263], [4.647, 10.634, 15.44], [0.9, 0.47, 15.754], [5.25, 6.537, 12.698], [8.923, 7.091, 17.899], [8.698, 6.145, 15.558], [5.245, 3.973, 15.116], [6.216, 5.693, 14.973], [8.22, 9.553, 16.075], [8.739, 4.57, 17.676], [8.325, 1.922, 14.974], [9.532, 8.835, 12.577], [7.9, 7.256, 13.324]]}, "run_times": ["melt and quench of 2 cells with the learned potential PET-MAD, 64 runs (164 atoms): 2,154 to 6,388 s each on 4 vCPUs (AMD EPYC, Intel Xeon).", "r²SCAN relaxation, 127 runs (164 atoms): 113 to 1,072 s each on 16 vCPUs (AMD EPYC, Intel Xeon).", "HSE06 single point, 3 runs (164 atoms): 432 to 1,224 s each on 16 vCPUs (AMD EPYC, Intel Xeon)."]}